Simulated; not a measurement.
{"formula": "WRu3", "space_group": "P6_3/mmc", "property": "orbital make-up of the electronic states", "method": {"name": "r²SCAN, with Löwdin's projections of the states", "program": "our DFT code", "known_error": "In our tests on 61 crystals, our DFT code and VASP agreed within 0.05 eV on a centre and 1 point on a share nine times in ten, but another choice of orbitals often changes a share by 10 to 60% of itself, and typically moves a centre by 0.1 eV, or by 0.3 for an early metal's d and 0.7 for a metal's p."}, "notes": ["Our DFT code projects the states on free atoms' orbitals, made orthogonal by Löwdin's method, and our own script averages over energy, so counts and shares are approximate.", "A shell's centre is the mean energy of the middle 80% of its filled states, over all its element's atoms, and its marks are the means around their 10% and 90% points. Its count includes its share of the bonds, so a formally empty shell has one too.", "Energies are from the Fermi level, and states are counted down to −12 eV, or −17 for W 5d. A shell may have gaps between its marks, so its centre is a mean and needn't be a level. Weight in a distant band can pull a mark far out, and the centre too.", "Densities of states are of both spins, and are converged to about 5%, except beside narrow peaks and in dips. Those at the Fermi level are averaged over about 0.1 eV, so beside a steep edge they take in its tail.", "The rest of the states lies in shells that aren't named, such as most elements' outer s, or in no orbital, as between the atoms. Most metals' empty p shells aren't projected on, so their neighbours' counts and shares take in part of that weight.", "These states are calculated without spin–orbit coupling, which would split W 5d."], "values": {"filled_shells": {"W 5d": {"electrons_per_atom": 4.8, "centre_eV": -2.88, "lower_mark_eV": -5.4, "upper_mark_eV": -0.4}, "Ru 4d": {"electrons_per_atom": 7.2, "centre_eV": -2.86, "lower_mark_eV": -5.3, "upper_mark_eV": -0.7}}, "states_at_the_fermi_level_per_eV_per_atom": 1.0, "mean_states_per_eV_per_atom_in_ranges_from_the_fermi_level": {"−1.5 to 0 eV": 1.24, "−0.3 to 0 eV": 1.31, "0 to 0.3 eV": 0.76, "0 to 1.5 eV": 0.56}, "shares_at_the_fermi_level_percent": {"Ru 4d": 74, "W 5d": 16, "the rest": 10}, "states_at_the_fermi_level_per_eV_per_atom_of_its_element": {"W 5d": 0.63, "Ru 4d": 0.98}}, "structure": {"cell": {"a": 5.468, "c": 4.338}, "sites": [["W", "2c", "1/3", "2/3", 0.25], ["Ru", "6h", 0.8333, 0.6666, 0.25]], "relaxed_in": "r²SCAN", "starting_structure": "a calculated one from the Materials Project"}, "ground_state": {"method": "r²SCAN", "program": "our DFT code", "energy_above_hull_meV_per_atom": 0, "magnetic_order": "none"}, "notes_on_the_results": {"notes": ["Within 1.5 eV of the Fermi level the density of states, per eV and atom and averaged over about 0.1 eV, is highest (1.61) at −1.45 eV. It stays above half of that from −2.73 to +0.13 eV. Within 1.5 eV of the Fermi level it is lowest (0.42) at +0.65 eV."]}, "run_times": {"this_property": ["Our DFT code, r²SCAN single point with density of states (8 atoms, 8×8×8 k-mesh, 2,940-point k-mesh for the density of states): 24 s on 4 vCPUs (AMD EPYC)."]}}